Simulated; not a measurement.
{"formula": "CuMg9O10", "space_group": "C2/m", "property": "band gap and magnetic moments under pressure", "method": {"name": "r²SCAN, from cells of slightly less and more volume with the shape and atoms relaxed, at 0 K", "program": "dft", "known_error": "In our tests of r²SCAN on nine mostly stiff crystals without moments, the gap's dE/d ln V was on average 1.0 eV from the measured one and its dE/dP 7 meV per GPa, though a soft crystal's error per GPa can be many times that, and those tests say nothing of a magnet's slopes."}, "notes": ["The remaining notes are on the crystal's structure and ground state.", "r²SCAN can choose the wrong magnetic order, or give one to a crystal that really has none."], "caution": "Some of these results are doubtful; see the notes after them.", "structure": {"cell": {"a": 12.827, "b": 2.993, "c": 9.899, "beta": 101.32}, "sites": [["Cu", "2a", 0, 0, 0], ["Mg", "2d", 0, 0.5, 0.5], ["Mg", "4i", 0.1009, 0, 0.3022], ["Mg", "4i", 0.1995, 0, 0.6004], ["Mg", "4i", 0.3023, 0, 0.898], ["Mg", "4i", 0.403, 0, 0.2004], ["O", "4i", 0.0498, 0, 0.6493], ["O", "4i", 0.1468, 0, 0.9523], ["O", "4i", 0.2517, 0, 0.2484], ["O", "4i", 0.3491, 0, 0.5487], ["O", "4i", 0.4468, 0, 0.8408]], "relaxed_in": "r²SCAN", "starting_structure": "a calculated one from the Materials Project"}, "values": {"gap_slope_with_pressure_meV_per_GPa": -4.1, "gap_slope_with_log_volume_eV": 0.68, "least_direct_gap_slope_with_log_volume_eV": null, "log_moment_slope_with_log_volume": 0.04, "hydrostatic_bulk_modulus_GPa": 167}, "ground_state": {"method": "r²SCAN", "program": "dft", "energy_above_hull_meV_per_atom": 29, "band_gap_eV": 0.64, "magnetic_order": "antiferromagnetic"}, "notes_on_the_results": {"notes": ["With 2% less and more volume (steps of 0.02 in ln V), and the shape and atoms relaxed, in the same magnetic order, the pressure changes by +3.48 and −3.20 GPa, which is a bulk modulus of 167 GPa. Each 1% of volume changes a by 0.30%, b by 0.35% and c by 0.34%, and the angles too.", "The r²SCAN gap changes by −13 meV when squeezed and by +15 meV when stretched, so dE/d ln V is 0.68 eV and dE/dP is −4.1 meV per GPa.", "The least direct gap is given no slope, since the cell folds the bands of a smaller one.", "The integral of the spin density's size, which is 0.05 μB per atom, changes by −0.08% when squeezed and by +0.08% when stretched, so d ln m/d ln V is 0.04.", "Its elastic constants didn't settle whether the structure is mechanically stable, and these results are for it with its symmetry kept.", "A slope of under 1 eV in the volume is within the method's error, so even its sign is unsure.", "The remaining notes are on the crystal's structure and ground state.", "Without a U, the gap in r²SCAN of a compound with moments on an open d shell can be several times too narrow."]}, "run_times": {"this_property": ["r²SCAN relaxation in a fixed cell, 7 runs (40 atoms, 108 k-points, spin-polarised): from 28 s (2 steps) to 52 s (4 steps) on 16 vCPUs (AMD EPYC), summing to 4.7 min.", "r²SCAN single point with band energies, 3 runs (40 atoms, 108 k-points, spin-polarised): from 33 s (bands at 57 k-points) to 39 s (bands at 55 k-points) on 16 vCPUs (AMD EPYC), summing to 1.8 min.", "Together these used 1.7 vCPU-hours."]}}